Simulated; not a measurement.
{"formula": "NiCo2Ti3(PO4)6", "space_group": "R3", "property": "band gap", "method": {"name": "HSE06, without phonons or spin–orbit coupling", "program": "dft", "known_error": "In our tests on 44 magnetic insulators of 3d metals, HSE06 missed the measured gap, mostly an edge of absorption, by 0.7 eV on average, and was usually too wide."}, "notes": ["The least direct gap is taken within one spin.", "HSE06's band edges were sought on its k-mesh, at points where the ground state's bands lie at or near their edges, and where its own levels pointed to a narrower gap. So a place that symmetry doesn't fix is usually taken from those bands, and is only rough.", "Excitations within a partly filled d shell can absorb light far below this gap.", "Coordinates of k are in the reciprocal axes of the conventional cell.", "The remaining notes are on the crystal's structure and ground state.", "r²SCAN+U can choose the wrong magnetic order, or give one to a crystal that really has none."], "caution": "The crystal's structure or ground state is in some doubt; see the notes after the results.", "structure": {"cell": {"a": 8.552, "c": 20.526}, "sites": [["Ni", "3a", 0, 0, 0.0014], ["Co", "3a", 0, 0, 0.14], ["Co", "3a", 0, 0, 0.6407], ["Ti", "3a", 0, 0, 0.2847], ["Ti", "3a", 0, 0, 0.497], ["Ti", "3a", 0, 0, 0.7877], ["P", "9b", 0.0005, 0.2944, 0.8945], ["P", "9b", 0.0373, 0.665, 0.0585], ["O", "9b", -0.0018, 0.2022, 0.9558], ["O", "9b", 0.0069, 0.1767, 0.5629], ["O", "9b", 0.0244, 0.8256, 0.4508], ["O", "9b", 0.0241, 0.8327, 0.0699], ["O", "9b", 0.1467, 0.4755, 0.4996], ["O", "9b", 0.1438, 0.6694, 0.9974], ["O", "9b", 0.1712, 0.4834, 0.8844], ["O", "9b", 0.1709, 0.6857, 0.3841]], "relaxed_in": "r²SCAN+U (U = 2.4 eV on Ni, 2.3 eV on Co and 1.4 eV on Ti)", "starting_structure": "a calculated one from the Materials Project"}, "values": {"band_gap_eV": 3.59, "gap_type": "indirect", "valence_top_at": "near k = (0.27, 0.13, 1.13)", "conduction_bottom_at": "Γ", "least_direct_gap_eV": 3.64, "least_direct_gap_at": "Γ", "sizes_of_the_largest_moments_within_atomic_spheres_μB": {"Co": 2.7, "Ni": 1.74}}, "ground_state": {"method": "r²SCAN+U", "program": "dft", "energy_above_hull_meV_per_atom": 18, "band_gap_eV": 2.7, "magnetic_order": "ferrimagnetic", "kind_of_order_is_decided_in_this_method": false}, "notes_on_the_results": {"notes": ["Both edges belong to the majority spin.", "The remaining notes are on the crystal's structure and ground state.", "The magnetic order is undecided, since the lowest states are too close to rank with confidence."]}, "run_times": {"this_property": ["HSE06 single point with band energies (36 atoms, 3×3×3 k-mesh, bands at 11 k-points, spin-polarised): 3.7 min on 32 vCPUs (AMD EPYC)."]}}